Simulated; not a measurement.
{"material": "amorphous SiO₂/largely crystalline HfO₂ with an oxide layer of Ga, at 10.9×10¹⁴ cations/cm²", "family": "thinner and thicker dipole layers between amorphous silica and largely crystalline hafnia", "design": {"dopant": "Ga", "codopant": null, "share": 50, "cations": 12}, "added_cations_1e14_per_cm2": {"Ga": 10.88}, "method": "Learned potentials made this structure. NEP89 quenched the two films, and PET-MAD relaxed them, and then, with every mass set to 25 u, melted the middle of the stack at 5000 K, held it at 3200 K for 4.5 ps, cooled it to 1400 K in 9 ps and then to 100 K, and relaxed it. r²SCAN at 500 eV (PAW, Γ point, dipole correction) then relaxed it for up to 12 steps, towards 0.12 eV/Å. Atoms tagged 0 stayed where the potentials put them, and those tagged 2 moved as one body. The undoped stacks' and crystalline oxides' values were calculated beforehand in the DFT code, with the same PAW files. A threshold shift is the vacuum step of a blank, which is the same stack with a layer of HfO₂, less this stack's. The blank's layer has as many cations as this one. What HSE06 adds to the blank is taken from a blank with eight. No cell was tested for whether bonds still join the silica to the hafnia.", "check_against_measurements": "At this dose the method failed its check. With La, Al and Y, mean shifts from the blank were 0.37 V off, where predicting no shift gives 0.29, though the three came out in the measured order. From the stack with no layer, which wasn't the check's zero, they were 0.20 V off. The measured values were interpolated or scaled from other doses, and the other elements and quantities are unchecked at this one. No measured shift was compared for Ga.", "limits": "There is no silicon channel, gate metal or fixed charge, and the layer was put at the interface by hand. The potentials have no explicit long-range electrostatics. PET-MAD's energies favour large dipoles more than r²SCAN's do, so it probably exaggerates differences between layers. The slab's free faces can set its gap. The melt's height is fixed by an assumed volume for each oxide, which the added thickness mostly repeats.", "note": "This is one small glass. Its step scatters from glass to glass by 0.6 to 1.2 V, depending on the layer, so only the mean of many is a prediction. A state's shares are as the DFT code divides it among the atoms, and another division would give other shares.", "zero_of_the_shifts": "The blank only adds HfO₂ to HfO₂, which should shift nothing, yet its vacuum step lies 0.41 ± 0.05 V from that of the stack with no layer, for an unknown cause. So the zero of these shifts is unsure by about that much, and those from the blank were mostly more negative than the measured ones.", "threshold_shift_of_all_cells_V": {"mean": 0.132, "standard_error": 0.076, "cells": 128, "mean_from_the_stack_with_no_layer": 0.542}, "r2SCAN": {"vacuum_step_hafnia_less_silica_eV": -0.957, "slab_gap_eV": 3.759, "highest_filled_state_shares": {"O": 0.94, "Si": 0.0, "Hf": 0.01, "Ga": 0.05}, "lowest_empty_state_shares": {"O": 0.6, "Si": 0.05, "Hf": 0.07, "Ga": 0.29}, "threshold_shift_V": -0.872, "largest_force_left_eV_per_angstrom": 0.104, "dopants": {"Ga": {"effective_coordination_number": 4.11, "oxygen_bond_angstrom": 1.871, "share_of_its_oxygens_on_Si": 0.45, "share_of_its_oxygens_on_Hf": 0.47}}, "Si_O_Si_bridges": 40, "oxygens_on_one_Si": 16, "O_O_bonds": 0}, "structure_from_the_learned_potentials": {"cell_angstrom": [10.5, 10.5, 30.0], "elements": "O Si O O O O Si O O O Si O O O Si O O Si O Si O Si O O O Si O Si Si O Si Si O O O O Si O O O O O Si O O O O O Si Si Si Si O O O O O O O O Si O O Si Si Si O O Si O Si O O Hf O Hf Hf Hf Hf O Hf O Hf Hf O O Hf O Hf O Hf O Hf O O Hf O O O Hf O Hf O O O O O O O O O O Hf O O O O O O O O O O O Hf Hf Hf O Hf O O Hf O O O O Hf O Hf O Hf O O O Ga Ga O O O O Ga O Ga Ga Ga O O O O O Ga O Ga O O O O O Ga O Ga Ga Ga O", "tags": "010100001001101001000101011101000010001111011110110101011011111010010011112211221221121212112222111112212221122121222111122212211112121112222121111111111111111111111111111111", "positions_angstrom": [[2.121, 7.28, 5.455], [6.436, 9.041, 10.083], [10.264, 1.556, 8.19], [3.846, 8.264, 14.724], [2.691, 8.242, 7.944], [8.355, 8.876, 7.01], [4.831, 10.38, 6.339], [0.05, 10.174, 6.229], [4.266, 0.554, 12.824], [6.27, 8.581, 8.577], [0.687, 0.964, 6.966], [2.636, 9.458, 12.013], [1.328, 2.986, 10.371], [10.127, 7.461, 5.826], [0.777, 6.877, 11.608], [0.096, 8.623, 8.242], [5.405, 4.219, 6.605], [4.939, 4.937, 10.319], [1.073, 3.748, 7.795], [0.381, 2.865, 8.949], [3.674, 9.359, 5.76], [9.875, 1.481, 13.247], [3.021, 3.514, 5.932], [7.014, 7.733, 10.804], [0.8, 4.905, 5.471], [5.342, 7.642, 14.528], [6.037, 5.452, 11.432], [3.158, 3.572, 14.112], [0.868, 6.426, 6.039], [3.381, 5.316, 10.658], [1.425, 3.586, 6.22], [3.498, 0.993, 8.561], [4.831, 1.484, 5.865], [4.603, 10.494, 7.931], [7.51, 10.23, 10.314], [6.742, 6.724, 6.848], [9.913, 8.779, 6.78], [4.023, 2.496, 8.163], [3.303, 0.849, 10.165], [0.269, 5.318, 11.454], [7.842, 9.411, 12.832], [6.908, 1.39, 12.288], [6.857, 8.356, 7.092], [0.834, 1.057, 13.771], [1.82, 6.917, 12.858], [9.642, 3.508, 9.835], [4.84, 3.313, 10.567], [1.055, 6.288, 7.657], [1.805, 6.162, 14.307], [6.592, 6.821, 12.052], [1.317, 7.613, 8.547], [8.855, 8.094, 13.145], [0.813, 2.128, 5.816], [7.908, 6.763, 13.027], [2.126, 0.716, 7.709], [4.812, 3.243, 14.218], [2.578, 3.08, 12.725], [6.137, 9.443, 6.096], [9.462, 0.676, 11.867], [1.316, 7.351, 10.149], [3.821, 10.34, 11.36], [9.978, 3.02, 12.584], [6.36, 8.694, 15.276], [5.452, 5.758, 7.218], [7.911, 0.236, 11.801], [3.242, 7.932, 6.427], [4.287, 6.706, 6.611], [5.018, 9.498, 10.709], [4.372, 2.923, 6.62], [5.309, 5.519, 8.825], [10.449, 3.766, 11.253], [5.462, 7.599, 12.916], [2.977, 4.654, 19.243], [7.824, 5.84, 19.252], [2.568, 3.41, 22.524], [4.319, 4.824, 23.01], [2.641, 8.502, 16.704], [9.416, 3.204, 20.392], [4.318, 10.071, 23.023], [6.073, 5.936, 22.73], [6.116, 8.501, 20.396], [9.567, 3.406, 22.528], [0.818, 4.821, 23.01], [2.66, 8.441, 20.351], [2.446, 7.148, 18.551], [2.568, 0.684, 22.727], [9.763, 8.173, 20.521], [4.317, 8.697, 24.495], [0.825, 0.203, 18.681], [7.815, 3.449, 24.482], [2.584, 3.218, 17.693], [4.059, 4.664, 16.998], [9.569, 2.155, 24.112], [2.568, 8.658, 22.54], [4.315, 3.452, 24.481], [0.82, 10.07, 23.023], [1.024, 4.59, 17.53], [6.516, 7.22, 18.494], [0.524, 4.418, 20.735], [1.147, 5.664, 19.288], [9.495, 3.47, 15.839], [7.82, 4.822, 23.013], [0.818, 6.256, 24.541], [9.742, 6.563, 19.256], [4.319, 1.013, 24.54], [6.066, 3.412, 22.526], [6.066, 8.659, 22.54], [1.093, 7.206, 20.764], [4.304, 9.824, 20.847], [0.819, 1.012, 24.542], [0.821, 3.45, 24.48], [9.513, 9.524, 19.075], [2.569, 7.403, 24.119], [8.092, 9.444, 16.854], [7.824, 6.256, 24.543], [9.568, 0.679, 22.732], [6.071, 0.684, 22.729], [2.577, 10.248, 15.422], [7.655, 9.878, 20.915], [0.971, 9.776, 20.714], [9.884, 1.519, 19.377], [9.57, 5.934, 22.725], [9.567, 8.655, 22.538], [4.319, 6.257, 24.539], [4.392, 6.048, 18.558], [7.817, 10.069, 23.025], [6.069, 2.16, 24.11], [7.799, 7.331, 20.693], [4.077, 0.833, 19.346], [6.079, 9.897, 18.755], [4.315, 1.758, 17.504], [2.57, 2.16, 24.109], [4.88, 2.218, 20.333], [2.567, 5.936, 22.725], [6.552, 3.557, 16.362], [1.753, 7.128, 15.613], [8.033, 0.441, 19.216], [7.819, 1.01, 24.545], [9.57, 7.402, 24.119], [0.819, 8.697, 24.495], [6.07, 7.405, 24.121], [4.427, 7.263, 20.32], [7.814, 8.696, 24.496], [4.501, 7.863, 17.273], [6.257, 3.34, 20.556], [7.8, 10.115, 15.021], [0.641, 9.179, 17.135], [6.173, 0.826, 15.118], [7.495, 1.565, 17.594], [2.512, 2.861, 15.434], [6.309, 8.611, 17.214], [1.109, 1.567, 17.152], [10.264, 5.078, 16.103], [8.284, 3.17, 17.046], [3.067, 3.522, 11.04], [10.054, 7.865, 12.085], [2.725, 9.717, 18.639], [7.648, 2.08, 20.404], [0.514, 5.247, 14.452], [2.318, 1.771, 19.258], [5.271, 4.602, 15.607], [9.279, 8.596, 14.636], [9.607, 8.27, 16.511], [5.903, 4.839, 19.406], [8.81, 1.07, 14.407], [8.738, 4.072, 18.62], [7.911, 4.608, 20.942], [5.751, 6.229, 15.149], [3.088, 9.671, 13.76], [9.255, 6.503, 16.711], [5.643, 1.624, 13.527], [1.472, 1.261, 15.421], [5.908, 1.824, 16.641], [3.154, 5.188, 14.323]]}, "structure_after_r2SCAN": {"cell_angstrom": [10.5, 10.5, 30.0], "elements": "O Si O O O O Si O O O Si O O O Si O O Si O Si O Si O O O Si O Si Si O Si Si O O O O Si O O O O O Si O O O O O Si Si Si Si O O O O O O O O Si O O Si Si Si O O Si O Si O O Hf O Hf Hf Hf Hf O Hf O Hf Hf O O Hf O Hf O Hf O Hf O O Hf O O O Hf O Hf O O O O O O O O O O Hf O O O O O O O O O O O Hf Hf Hf O Hf O O Hf O O O O Hf O Hf O Hf O O O Ga Ga O O O O Ga O Ga Ga Ga O O O O O Ga O Ga O O O O O Ga O Ga Ga Ga O", "tags": "010100001001101001000101011101000010001111011110110101011011111010010011112211221221121212112222111112212221122121222111122212211112121112222121111111111111111111111111111111", "positions_angstrom": [[2.121, 7.28, 5.455], [6.59, 9.033, 10.051], [10.264, 1.556, 8.19], [4.063, 8.196, 14.601], [2.691, 8.242, 7.944], [8.355, 8.876, 7.01], [4.831, 10.38, 6.339], [0.05, 10.174, 6.229], [4.402, 0.532, 12.766], [6.27, 8.581, 8.577], [0.687, 0.964, 6.966], [2.808, 9.392, 11.918], [1.386, 2.958, 10.325], [10.127, 7.461, 5.826], [0.938, 6.843, 11.564], [0.096, 8.623, 8.242], [5.405, 4.219, 6.605], [5.045, 4.884, 10.309], [1.073, 3.748, 7.795], [0.381, 2.865, 8.949], [3.674, 9.359, 5.76], [10.059, 1.444, 13.154], [3.021, 3.514, 5.932], [7.185, 7.693, 10.698], [0.8, 4.905, 5.471], [5.557, 7.575, 14.387], [6.221, 5.381, 11.346], [3.373, 3.509, 13.961], [0.868, 6.426, 6.039], [3.502, 5.246, 10.713], [1.425, 3.586, 6.22], [3.498, 0.993, 8.561], [4.831, 1.484, 5.865], [4.603, 10.494, 7.931], [7.723, 10.178, 10.195], [6.742, 6.724, 6.848], [9.913, 8.779, 6.78], [4.023, 2.496, 8.163], [3.368, 0.85, 10.163], [0.418, 5.296, 11.418], [8.04, 9.383, 12.71], [7.091, 1.347, 12.137], [6.857, 8.356, 7.092], [1.024, 0.99, 13.628], [2.006, 6.92, 12.778], [9.682, 3.529, 9.856], [4.963, 3.256, 10.508], [1.055, 6.288, 7.657], [2.035, 6.087, 14.181], [6.776, 6.762, 11.934], [1.317, 7.613, 8.547], [9.029, 8.054, 13.024], [0.813, 2.128, 5.816], [8.091, 6.718, 12.907], [2.126, 0.716, 7.709], [5.029, 3.185, 14.02], [2.721, 2.976, 12.626], [6.137, 9.443, 6.096], [9.656, 0.672, 11.748], [1.446, 7.324, 10.112], [3.962, 10.332, 11.31], [10.11, 3.002, 12.562], [6.597, 8.623, 15.094], [5.452, 5.758, 7.218], [8.116, 0.207, 11.674], [3.242, 7.932, 6.427], [4.287, 6.706, 6.611], [5.218, 9.56, 10.706], [4.372, 2.923, 6.62], [5.309, 5.519, 8.825], [10.558, 3.757, 11.236], [5.636, 7.542, 12.774], [3.295, 4.566, 19.028], [8.168, 5.759, 18.976], [2.896, 3.318, 22.273], [4.646, 4.732, 22.759], [2.915, 8.409, 16.544], [9.747, 3.116, 20.148], [4.646, 9.979, 22.772], [6.4, 5.844, 22.478], [6.436, 8.393, 20.168], [9.895, 3.314, 22.277], [1.146, 4.729, 22.759], [2.981, 8.338, 20.128], [2.758, 7.053, 18.339], [2.896, 0.592, 22.476], [10.081, 8.072, 20.286], [4.645, 8.605, 24.244], [1.121, 0.105, 18.48], [8.142, 3.356, 24.232], [2.88, 3.119, 17.511], [4.364, 4.561, 16.782], [9.897, 2.063, 23.861], [2.895, 8.566, 22.289], [4.642, 3.36, 24.23], [1.147, 9.977, 22.772], [1.311, 4.498, 17.332], [6.834, 7.128, 18.262], [0.853, 4.32, 20.502], [1.471, 5.579, 19.077], [9.827, 3.336, 15.614], [8.148, 4.73, 22.762], [1.145, 6.164, 24.29], [10.08, 6.484, 19.007], [4.646, 0.921, 24.289], [6.393, 3.319, 22.275], [6.393, 8.567, 22.289], [1.414, 7.11, 20.55], [4.62, 9.726, 20.615], [1.146, 0.919, 24.291], [1.149, 3.358, 24.23], [9.807, 9.432, 18.863], [2.896, 7.31, 23.868], [8.354, 9.359, 16.681], [8.151, 6.163, 24.292], [9.896, 0.586, 22.481], [6.398, 0.592, 22.478], [2.772, 10.18, 15.295], [7.951, 9.782, 20.673], [1.29, 9.678, 20.484], [10.186, 1.415, 19.168], [9.897, 5.842, 22.474], [9.894, 8.563, 22.287], [4.646, 6.165, 24.288], [4.711, 5.954, 18.327], [8.145, 9.977, 22.774], [6.396, 2.067, 23.859], [8.126, 7.228, 20.444], [4.39, 0.737, 19.132], [6.358, 9.808, 18.538], [4.586, 1.664, 17.284], [2.897, 2.068, 23.858], [5.247, 2.128, 20.047], [2.895, 5.844, 22.474], [6.865, 3.46, 16.098], [1.994, 7.004, 15.513], [8.336, 0.357, 19.003], [8.146, 0.918, 24.294], [9.898, 7.31, 23.868], [1.146, 8.605, 24.244], [6.398, 7.313, 23.87], [4.744, 7.165, 20.087], [8.141, 8.604, 24.246], [4.798, 7.761, 17.076], [6.604, 3.264, 20.303], [8.025, 10.041, 14.877], [0.906, 9.063, 16.959], [6.381, 0.729, 14.947], [7.768, 1.475, 17.381], [2.766, 2.789, 15.289], [6.581, 8.534, 17.021], [1.36, 1.5, 16.993], [10.53, 4.97, 15.937], [8.59, 3.043, 16.798], [3.173, 3.433, 10.948], [10.218, 7.842, 11.966], [3.033, 9.618, 18.417], [7.981, 1.994, 20.186], [0.75, 5.164, 14.275], [2.63, 1.665, 19.069], [5.559, 4.506, 15.387], [9.504, 8.531, 14.495], [9.862, 8.166, 16.349], [6.235, 4.756, 19.152], [9.0, 1.01, 14.299], [9.054, 3.967, 18.363], [8.242, 4.525, 20.681], [5.99, 6.156, 14.971], [3.263, 9.587, 13.655], [9.471, 6.389, 16.508], [5.839, 1.555, 13.386], [1.687, 1.213, 15.262], [6.183, 1.755, 16.453], [3.383, 5.125, 14.14]]}, "run_times": ["melt and quench of 2 cells with the learned potential PET-MAD, 64 runs (174 atoms): 2,351 to 6,699 s each on 4 vCPUs (AMD EPYC, Intel Xeon).", "r²SCAN relaxation, 128 runs (174 atoms): 99 to 1,350 s each on 16 vCPUs (AMD EPYC, Intel Xeon).", "HSE06 single point, 4 runs (174 atoms): 418 to 975 s each on 16 vCPUs (AMD EPYC, Intel Xeon)."]}